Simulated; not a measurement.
{"formula": "K2CeBiTe4", "space_group": "P2/m", "property": "Bader charges", "method": {"name": "r²SCAN+rVV10, with Bader's analysis of the density", "program": "our DFT code", "known_error": "In our tests on over 100 crystals, our DFT code's and VASP's mean charges of an element differed by 0.01 e in the median, and by about 0.3 e at most, in perchlorates, where our DFT code's match a calculation with all the electrons."}, "notes": ["Sites are numbered by element in the order of the structure's list, and are given only where an element's atoms differ by 0.05 e or more.", "A Bader charge is not an oxidation state: in a salt it's usually smaller, and in an alloy it also counts how the atoms share the space.", "Our own script averages the atoms' charges, and gives any maximum of the density on a bond between two like atoms of a non-metal or metalloid to those atoms.", "The remaining notes are on the crystal's structure and ground state.", "r²SCAN leaves the 4f electron of trivalent Ce at the Fermi level, which can make an insulator a metal. A partly filled 4f shell has several states in r²SCAN, and a calculation can end in one that is up to 0.1 eV per atom above the lowest.", "The ground state leaves out spin–orbit coupling, which may narrow or close its gap.", "r²SCAN+rVV10 can choose the wrong magnetic order, or give one to a crystal that really has none."], "caution": "The crystal's structure or ground state is in some doubt; see the notes after the results.", "structure": {"cell": {"a": 7.97, "b": 4.591, "c": 8.533, "beta": 108.09}, "sites": [["K", "1a", 0, 0, 0], ["K", "1e", 0.5, 0.5, 0], ["Ce", "1f", 0, 0.5, 0.5], ["Bi", "1g", 0.5, 0, 0.5], ["Te", "2m", 0.243, 0, 0.7179], ["Te", "2n", 0.2651, 0.5, 0.2839]], "relaxed_in": "r²SCAN+rVV10", "starting_structure": "a calculated one from the Alexandria database"}, "values": {"mean_charges_e": {"K": 0.79, "Ce": 1.72, "Bi": 0.92, "Te": -1.05}, "charges_of_unlike_sites_e": {"Te1": -1.12, "Te2": -0.98}, "mean_basin_volumes_Å3": {"K": 22.6, "Ce": 23.0, "Bi": 26.9, "Te": 50.4}}, "ground_state": {"method": "r²SCAN+rVV10", "program": "our DFT code", "energy_above_hull_meV_per_atom": null, "magnetic_order": "antiferromagnetic", "kind_of_order_is_decided_in_this_method": false}, "notes_on_the_results": {"notes": ["The remaining notes are on the crystal's structure and ground state.", "The magnetic order is undecided, since the lowest states are too close to rank with confidence.", "The magnetic order is in doubt, since the runs that ranked the orders may have filled the orbitals differently.", "Beside the open 4f shell of trivalent Ce, the gap in r²SCAN+rVV10 usually opens at the 4f levels, and one of this size was typically a third of HSE06's in our tests.", "The f electrons can settle in several states here, and a plain start needn't reach the lowest. So after a first relaxation and search of the magnetic orders, our DFT code searched for it, on coarse settings and with no symmetry imposed. The r²SCAN+rVV10 structure and order were then found again, starting from that search's orbitals. A lower state may still exist, as in a larger cell. The crystal isn't compared with competing phases, since their orbitals weren't searched in that way. The ground state wasn't run with spin–orbit coupling, since such a run can't be started from chosen orbitals here."]}, "run_times": {"this_property": ["Our DFT code, r²SCAN+rVV10 single point with Bader charges (16 atoms, 72 k-points, spin-polarised): 5.0 min on 4 vCPUs (Intel Xeon)."]}}